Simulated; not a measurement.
{"material": "amorphous SiO₂/largely crystalline HfO₂ with an oxide layer of 50% Gd and 50% P", "family": "dipole layers between amorphous silica and largely crystalline hafnia", "design": {"dopant": "P", "codopant": "Gd", "share": 50}, "added_cations_1e14_per_cm2": {"Gd": 3.63, "P": 3.63}, "method": "Learned potentials made this structure. NEP89 quenched the two films, and PET-MAD relaxed them, and then, with every mass set to 25 u, melted the middle of the stack at 5000 K, held it at 3200 K for 4.5 ps, cooled it to 1400 K in 9 ps and then to 100 K, and relaxed it. r²SCAN in VASP at 420 eV (PAW, Γ point, dipole correction) then relaxed it for up to 12 steps, towards 0.12 eV/Å. Atoms tagged 0 stayed where the potentials put them, and those tagged 2 moved as one body. A threshold shift is the vacuum step of a blank, which is the same stack with a layer of HfO₂, less this stack's. The learned potential is poor for open 4f shells, so it melted Y in place of Gd, and only the DFT relaxation tells the two apart. There Gd is trivalent, with its 4f electrons held in the core, so their levels are left out of the gap. In trials with P alone, no chain of bonds joined the silica to the hafnia in 3 of 16 cells. The shift of such a cell is that of two separate faces with the oxide between them, and not of a bonded gate stack. Our DFT code has no PAW file of Eu, Gd or Yb with 4f in the core, so VASP calculated these cells. The undoped ones are our DFT code's.", "check_against_measurements": "This method missed its check: for six elements, differences between mean shifts were 0.32 V off, where 0.25 was allowed and predicting no change gives 0.44. That supports a large change's direction, and not its size. The other quantities are unchecked. Measured with Gd alone, in other stacks: about −0.35 V from a cap of unknown dose, though +0.11 V without the gate's silicon overlayer (Caraveo-Frescas et al., Applied Physics Letters, 2012). No measured shift was compared for P.", "limits": "There is no silicon channel, gate metal or fixed charge, and the layer was put at the interface by hand. The potentials have no explicit long-range electrostatics. PET-MAD's energies favour large dipoles more than r²SCAN's do, so it probably exaggerates differences between layers. The slab's free faces can set its gap. The melt's height is fixed by an assumed volume for each oxide, which the added thickness mostly repeats.", "note": "This is one small glass. Its step scatters from glass to glass by 0.6 to 1.2 V, depending on the layer, so only the mean of many is a prediction. A state's shares are of its weight inside VASP's PAW spheres, and another division would give other shares.", "zero_of_the_shifts": "The blank only adds HfO₂ to HfO₂, which should shift nothing, yet its vacuum step lies 0.26 ± 0.05 V from that of the stack with no layer, for an unknown cause. So the zero of these shifts is unsure by about that much, and those from the blank were mostly more negative than the measured ones.", "threshold_shift_of_all_cells_V": {"mean": -0.364, "standard_error": 0.089, "cells": 127, "mean_from_the_stack_with_no_layer": -0.092}, "r2SCAN": {"vacuum_step_hafnia_less_silica_eV": -0.938, "slab_gap_eV": 4.018, "highest_filled_state_shares": {"Si": 0.0, "O": 0.91, "Hf": 0.06, "Gd": 0.03, "P": 0.0}, "lowest_empty_state_shares": {"Si": 0.0, "O": 0.15, "Hf": 0.79, "Gd": 0.06, "P": 0.0}, "threshold_shift_V": -0.329, "largest_force_left_eV_per_angstrom": 0.98, "dopants": {"Gd": {"effective_coordination_number": 5.29, "oxygen_bond_angstrom": 2.308, "share_of_its_oxygens_on_Si": 0.28, "share_of_its_oxygens_on_Hf": 0.33}, "P": {"effective_coordination_number": 3.96, "oxygen_bond_angstrom": 1.534, "share_of_its_oxygens_on_Si": 0.06, "share_of_its_oxygens_on_Hf": 0.5}}, "Si_O_Si_bridges": 46, "oxygens_on_one_Si": 4, "O_O_bonds": 0}, "structure_from_the_learned_potentials": {"cell_angstrom": [10.5, 10.5, 30.0], "elements": "Si O Si O O O O O O Si O O Si O O O Si O O O Si O O O Si O O O O O Si O Si Si Si Si Si Si O O O O O Si Si O O O Si O O Si O Si Si O O Si O Si O O O O Si O O O O O Si O O O O Hf O O O O Hf O O Hf O Hf Hf O O O O O Hf O Hf O Hf O Hf Hf Hf O Hf O Hf O Hf O Hf O O Hf O O Hf O Hf O O O O O O Hf Hf Hf Hf O O O O Hf O O O O O O O O O Hf O O O O Gd Gd P O P O O O O O O O O O O O O Gd Gd P O P", "tags": "110101100111101110000000111110101111000111001001001010011001101110010001122221121222121211112112111212122211222112112211121112211222222211112212111111111111111111111111", "positions_angstrom": [[7.605, 3.453, 13.326], [8.727, 2.311, 12.933], [9.562, 9.841, 6.605], [1.066, 6.504, 11.047], [8.583, 8.67, 5.997], [1.733, 5.143, 15.926], [1.762, 2.262, 12.284], [3.155, 3.699, 8.16], [9.185, 4.072, 5.9], [2.64, 6.192, 11.39], [2.126, 0.666, 9.997], [0.385, 8.576, 12.462], [7.871, 7.806, 9.761], [2.905, 9.26, 7.893], [3.881, 9.387, 10.408], [5.967, 3.498, 9.918], [2.591, 9.676, 9.485], [1.441, 1.63, 7.596], [7.373, 2.01, 6.08], [2.531, 6.176, 7.61], [7.741, 3.559, 6.531], [5.068, 5.57, 7.89], [2.299, 7.861, 5.67], [6.284, 1.317, 8.351], [1.17, 1.659, 10.846], [1.134, 2.958, 9.868], [9.441, 8.016, 10.18], [3.965, 3.249, 11.404], [7.974, 10.332, 12.382], [8.574, 0.166, 7.622], [6.924, 9.079, 12.089], [7.752, 3.458, 8.187], [3.859, 9.096, 12.036], [7.011, 2.481, 9.253], [5.466, 3.794, 11.408], [8.682, 1.198, 11.731], [7.122, 0.737, 7.095], [2.515, 6.272, 5.992], [0.587, 4.054, 7.616], [2.975, 10.087, 12.942], [6.316, 2.928, 12.46], [3.386, 5.68, 10.014], [2.121, 0.061, 5.692], [1.067, 1.28, 6.027], [7.147, 6.074, 11.94], [4.037, 5.784, 5.516], [10.129, 0.573, 5.692], [1.335, 8.786, 9.945], [3.575, 5.255, 8.444], [0.416, 9.106, 7.117], [5.654, 5.369, 11.863], [7.108, 8.424, 6.696], [8.04, 4.944, 12.71], [5.492, 5.781, 6.329], [1.964, 9.177, 6.567], [6.994, 8.947, 10.488], [5.465, 6.236, 18.667], [1.657, 3.068, 8.332], [7.347, 8.009, 8.255], [2.927, 3.434, 12.625], [7.543, 6.332, 10.375], [6.373, 9.893, 6.537], [3.367, 7.501, 12.045], [2.521, 5.001, 12.509], [0.382, 7.959, 10.917], [0.985, 2.749, 5.318], [1.237, 5.369, 5.444], [7.921, 1.768, 10.401], [6.233, 7.219, 6.063], [6.572, 4.59, 6.003], [0.334, 4.105, 6.015], [7.273, 7.55, 12.664], [3.017, 0.242, 16.407], [2.335, 8.143, 22.862], [0.572, 3.21, 24.677], [4.084, 7.03, 23.148], [5.829, 5.623, 22.663], [0.765, 1.538, 20.969], [3.765, 3.207, 17.048], [7.588, 0.403, 24.614], [5.619, 0.029, 20.698], [4.08, 3.214, 24.675], [0.578, 0.401, 24.62], [4.077, 1.779, 23.15], [7.959, 4.43, 19.773], [0.584, 7.027, 23.155], [9.245, 5.744, 20.47], [7.576, 3.212, 24.673], [5.564, 3.635, 20.174], [9.338, 6.854, 18.799], [0.589, 9.558, 20.618], [2.618, 1.3, 18.809], [9.326, 4.362, 24.25], [9.454, 2.042, 19.307], [4.354, 2.712, 18.802], [2.322, 0.366, 22.665], [9.39, 0.352, 20.464], [4.037, 9.36, 20.631], [7.426, 2.584, 19.121], [2.326, 4.362, 24.25], [2.442, 0.013, 20.629], [5.828, 2.894, 22.855], [0.373, 8.163, 19.065], [4.076, 5.653, 24.616], [0.574, 1.776, 23.148], [4.09, 8.462, 24.677], [7.28, 9.825, 18.136], [0.577, 6.927, 20.918], [5.829, 4.363, 24.244], [7.583, 8.462, 24.675], [5.834, 8.146, 22.853], [5.911, 5.533, 20.511], [2.755, 3.857, 19.658], [9.327, 5.622, 22.669], [2.244, 5.67, 20.4], [7.547, 1.555, 20.987], [9.337, 9.615, 24.246], [9.337, 8.144, 22.861], [0.384, 4.449, 20.417], [0.77, 0.852, 17.324], [9.434, 9.743, 18.696], [0.588, 8.459, 24.682], [4.13, 6.862, 16.627], [2.065, 6.976, 16.512], [0.862, 2.878, 19.355], [7.579, 1.778, 23.144], [5.836, 9.612, 24.245], [7.523, 6.703, 21.067], [4.018, 1.448, 21.015], [5.831, 0.37, 22.663], [7.575, 5.655, 24.622], [7.584, 7.029, 23.149], [4.08, 0.403, 24.618], [2.325, 2.89, 22.865], [9.332, 0.369, 22.658], [2.32, 5.618, 22.667], [4.068, 6.351, 20.986], [6.191, 3.329, 17.747], [1.956, 6.714, 18.652], [5.725, 0.969, 18.92], [0.578, 5.651, 24.627], [2.335, 9.612, 24.25], [8.153, 9.003, 16.546], [9.326, 2.897, 22.857], [9.662, 7.831, 14.495], [5.406, 9.33, 12.554], [5.37, 4.054, 15.943], [2.282, 1.079, 14.365], [0.547, 4.096, 16.082], [0.389, 7.961, 16.978], [0.415, 8.542, 14.04], [0.398, 10.046, 14.504], [7.392, 9.648, 20.16], [2.115, 9.5, 18.47], [1.681, 7.863, 14.621], [9.784, 4.929, 15.868], [3.495, 2.959, 14.046], [7.143, 3.533, 14.838], [7.885, 1.094, 17.467], [10.244, 0.972, 11.253], [5.717, 8.52, 17.692], [0.58, 3.696, 17.579], [6.548, 6.379, 16.45], [8.883, 6.905, 16.37], [9.511, 0.144, 16.298], [2.151, 0.301, 17.63], [0.729, 2.864, 15.215], [5.491, 7.045, 17.364]]}, "structure_after_r2SCAN": {"cell_angstrom": [10.5, 10.5, 30.0], "elements": "Si O Si O O O O O O Si O O Si O O O Si O O O Si O O O Si O O O O O Si O Si Si Si Si Si Si O O O O O Si Si O O O Si O O Si O Si Si O O Si O Si O O O O Si O O O O O Si O O O O Hf O O O O Hf O O Hf O Hf Hf O O O O O Hf O Hf O Hf O Hf Hf Hf O Hf O Hf O Hf O Hf O O Hf O O Hf O Hf O O O O O O Hf Hf Hf Hf O O O O Hf O O O O O O O O O Hf O O O O Gd Gd P O P O O O O O O O O O O O O Gd Gd P O P", "tags": "110101100111101110000000111110101111000111001001001010011001101110010001122221121222121211112112111212122211222112112211121112211222222211112212111111111111111111111111", "positions_angstrom": [[7.399, 3.416, 13.378], [8.568, 2.369, 12.898], [9.562, 9.841, 6.605], [1.07, 6.311, 10.937], [8.583, 8.67, 5.997], [1.177, 4.454, 15.641], [1.675, 2.171, 12.202], [3.155, 3.699, 8.16], [9.185, 4.072, 5.9], [2.637, 6.105, 11.37], [1.965, 0.527, 9.983], [0.251, 8.378, 12.21], [7.865, 7.719, 9.74], [2.905, 9.26, 7.893], [3.838, 9.334, 10.382], [5.894, 3.515, 9.827], [2.545, 9.596, 9.465], [1.441, 1.63, 7.596], [7.373, 2.01, 6.08], [2.531, 6.176, 7.61], [7.741, 3.559, 6.531], [5.068, 5.57, 7.89], [2.299, 7.861, 5.67], [6.284, 1.317, 8.351], [1.061, 1.576, 10.805], [1.096, 2.895, 9.844], [9.469, 7.757, 9.927], [3.869, 3.15, 11.253], [7.883, 10.355, 12.492], [8.574, 0.166, 7.622], [6.857, 9.082, 12.105], [7.752, 3.458, 8.187], [3.781, 9.04, 12.01], [6.974, 2.494, 9.238], [5.338, 3.777, 11.295], [8.577, 1.217, 11.745], [7.122, 0.737, 7.095], [2.515, 6.272, 5.992], [0.587, 4.054, 7.616], [2.855, 9.962, 12.898], [6.202, 2.96, 12.363], [3.422, 5.639, 10.006], [2.121, 0.061, 5.692], [1.067, 1.28, 6.027], [6.934, 6.074, 11.971], [4.037, 5.784, 5.516], [10.129, 0.573, 5.692], [1.369, 8.59, 9.828], [3.575, 5.255, 8.444], [0.416, 9.106, 7.117], [5.477, 5.347, 11.769], [7.108, 8.424, 6.696], [7.749, 5.041, 12.985], [5.492, 5.781, 6.329], [1.964, 9.177, 6.567], [7.158, 8.934, 10.535], [4.871, 5.26, 18.083], [1.657, 3.068, 8.332], [7.347, 8.009, 8.255], [2.829, 3.302, 12.478], [7.462, 6.299, 10.442], [6.373, 9.893, 6.537], [3.339, 7.426, 12.012], [2.51, 4.894, 12.461], [0.368, 7.734, 10.709], [0.985, 2.749, 5.318], [1.237, 5.369, 5.444], [7.818, 1.759, 10.409], [6.233, 7.219, 6.063], [6.572, 4.59, 6.003], [0.334, 4.105, 6.015], [7.021, 7.53, 12.707], [2.34, -0.769, 16.066], [1.577, 7.126, 22.301], [-0.186, 2.193, 24.116], [3.326, 6.013, 22.588], [5.072, 4.606, 22.102], [0.036, 0.566, 20.414], [3.054, 1.978, 16.427], [6.83, -0.614, 24.053], [4.861, -0.978, 20.132], [3.322, 2.197, 24.114], [-0.179, -0.616, 24.059], [3.32, 0.762, 22.59], [7.159, 3.493, 19.238], [-0.174, 6.01, 22.594], [8.485, 4.764, 19.927], [6.818, 2.196, 24.112], [4.776, 2.648, 19.685], [8.548, 5.929, 18.321], [-0.208, 8.577, 20.132], [1.894, 0.291, 18.376], [8.568, 3.346, 23.689], [8.705, 1.135, 18.832], [3.618, 1.69, 18.302], [1.564, -0.651, 22.104], [8.638, -0.595, 19.93], [3.27, 8.379, 20.039], [6.679, 1.644, 18.635], [1.568, 3.345, 23.69], [1.662, -0.996, 20.118], [5.07, 1.877, 22.294], [-0.459, 7.193, 18.582], [3.319, 4.637, 24.056], [-0.184, 0.759, 22.587], [3.332, 7.445, 24.116], [6.629, 8.998, 17.59], [-0.193, 5.929, 20.399], [5.071, 3.347, 23.684], [6.826, 7.446, 24.114], [5.077, 7.129, 22.293], [5.174, 4.541, 19.966], [2.006, 2.896, 19.026], [8.569, 4.606, 22.109], [1.48, 4.682, 19.845], [6.791, 0.604, 20.46], [8.579, 8.598, 23.685], [8.58, 7.127, 22.301], [-0.36, 3.47, 19.844], [0.05, 0.047, 16.895], [8.71, 8.852, 18.146], [-0.169, 7.442, 24.122], [3.487, 6.053, 16.223], [1.436, 6.301, 16.169], [0.093, 1.903, 18.78], [6.821, 0.762, 22.583], [5.079, 8.595, 23.684], [6.77, 5.715, 20.539], [3.286, 0.439, 20.473], [5.074, -0.647, 22.102], [6.817, 4.638, 24.061], [6.826, 6.012, 22.589], [3.323, -0.614, 24.058], [1.567, 1.874, 22.304], [8.575, -0.648, 22.098], [1.562, 4.601, 22.106], [3.318, 5.343, 20.413], [5.36, 2.384, 17.329], [1.238, 5.861, 18.208], [5.006, 0.018, 18.401], [-0.18, 4.634, 24.066], [1.578, 8.595, 23.69], [7.388, 8.22, 15.967], [8.568, 1.88, 22.296], [9.262, 7.919, 14.17], [5.331, 9.374, 12.474], [4.764, 3.465, 15.643], [2.19, 0.919, 14.471], [-0.009, 3.422, 15.645], [-0.386, 6.992, 16.503], [0.195, 8.318, 13.752], [0.31, 9.763, 14.272], [6.698, 8.746, 19.622], [1.244, 8.533, 17.962], [1.254, 7.362, 14.337], [9.299, 4.229, 15.164], [3.444, 2.831, 13.871], [6.783, 3.318, 14.827], [7.2, 0.277, 16.943], [10.107, 0.966, 11.229], [5.016, 7.702, 17.367], [-0.228, 2.96, 17.084], [5.904, 5.77, 15.9], [8.207, 6.167, 15.476], [8.818, -0.685, 15.609], [1.38, -0.644, 17.182], [0.367, 2.244, 14.775], [4.861, 6.266, 16.91]]}, "run_times": ["melt and quench of 2 cells with the learned potential PET-MAD, 64 runs (168 atoms): 2,026 to 5,715 s each on 4 vCPUs (AMD EPYC, Intel Xeon).", "r²SCAN relaxation in VASP, 127 runs (168 atoms): 1,042 to 12,945 s each on 16 vCPUs (AMD EPYC, Intel Xeon).", "HSE06 single point in VASP, 4 runs (168 atoms): 2,112 to 3,821 s each on 16 vCPUs (AMD EPYC)."]}